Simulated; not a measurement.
{"formula": "K2Ti4O9", "space_group": "C2/m", "property": "refractive index and optical absorption", "method": {"name": "r²SCAN by independent particles, moved to HSE06's gap, without excitons, local fields, phonons or spin–orbit coupling", "program": "dft", "known_error": "In our tests on 54 crystals with direct gaps over 1.2 eV, it missed the refractive index measured below the gap by 3% on average, while Abbe numbers were about a quarter too high, and absorption near the edge was often only half the measured."}, "notes": ["The onsets share the error of HSE06's gap. In our tests on 35 oxides of early transition metals to which it gave over 4 eV, HSE06's gap was always wider than the measured one, mostly an edge of absorption, by 1.0 eV on average.", "Coordinates of k are in the reciprocal axes of the conventional cell.", "The remaining notes are on the crystal's structure and ground state.", "In a wide-gap oxide of Ti, V, Nb, Ta, Mo or W, the gap in r²SCAN is typically 0 to 15% below the measured edge of absorption, by our tests."], "values": {"refractive_index_at_long_wavelengths": 2.01, "electronic_permittivity": 4.03, "refractive_index_at_589_nm": 2.06, "refractive_index_at_589_nm_by_polarisation": {"along b": 2.03, "at 34° from a": 2.03, "at 17° from c": 2.12}, "birefringence_at_long_wavelengths": 0.093, "birefringence_at_589_nm": 0.097, "abbe_number": 27, "onset_of_direct_absorption_at_1_per_μm_eV": 4.88, "onset_above_band_gap_eV": 0.07, "onset_of_direct_absorption_at_10_per_μm_eV": 5.2, "direct_absorption_at_589_nm_per_μm": 0, "efficiency_of_an_ideal_solar_cell_0.5_μm_thick_by_direct_absorption_percent": 0.0}, "structure": {"cell": {"a": 18.35, "b": 3.772, "c": 12.035, "beta": 106.77}, "sites": [["K", "4i", 0.0227, 0, 0.329], ["K", "4i", 0.0834, 0, 0.0826], ["Ti", "4i", 0.2537, 0, 0.834], ["Ti", "4i", 0.2971, 0, 0.6042], ["Ti", "4i", 0.3395, 0, 0.3767], ["Ti", "4i", 0.3788, 0, 0.1389], ["O", "4i", 0.1499, 0, 0.8562], ["O", "4i", 0.1913, 0, 0.6407], ["O", "4i", 0.23, 0, 0.4215], ["O", "4i", 0.2681, 0, 0.2007], ["O", "4i", 0.3175, 0, 0.9734], ["O", "4i", 0.3384, 0, 0.7579], ["O", "4i", 0.3783, 0, 0.5395], ["O", "4i", 0.417, 0, 0.318], ["O", "4i", 0.4678, 0, 0.12]], "relaxed_in": "r²SCAN", "starting_structure": "a calculated one from the Materials Project"}, "ground_state": {"method": "r²SCAN", "program": "dft", "energy_above_hull_meV_per_atom": 0, "magnetic_order": "none"}, "notes_on_the_results": {"notes": ["Every transition is moved up by 1.24 eV, which makes the least direct gap 4.88 eV, as in HSE06. The band gap in HSE06 is 4.81 eV, and without phonons nothing is absorbed between the two.", "The transition across r²SCAN's least direct gap, at the zone-boundary point k = (1, 0, −0.5), is weak: its Kane energy 2|p|²/m is 0.21 eV, as a mean over polarisations. The first transition at that point whose mean Kane energy is 1 eV or more lies 0.69 eV higher.", "Some polarisation reaches 1 per μm at 4.88 eV, and at 5.09 eV all of them do, a spread of 0.20 eV. The first polarisation lies along b and the last nearly perpendicular to the ab plane, 90° apart.", "Up to 12 eV, the mean ε₂, smoothed, has peaks of 6.0 at 6.0 eV, 5.9 at 6.7 eV and 5.4 at 9.3 eV."]}, "run_times": {"this_property": ["HSE06 single point with band energies (30 atoms, 15 k-points, bands at 8 k-points): 39 s on 16 vCPUs (AMD EPYC).", "r²SCAN single point with independent-particle optics, 2 runs (30 atoms, 60 k-points): 23 s (1 k-point for the optics, 91 empty bands) and 9.0 min (127 empty bands) on 16 vCPUs (AMD EPYC).", "Together these used 2.7 vCPU-hours."]}}